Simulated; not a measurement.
{"formula": "Fe2SiO4", "space_group": "Pmc2_1", "property": "relaxed structure and ground state", "method": {"name": "PBE", "program": "dft", "in_general": "The crystal is relaxed with density functional theory in a plane-wave PAW code, using PBE, a GGA functional, with spin. DFT starts from a learned potential's guess (PET-MAD or PET-OMat) where that lies near the starting structure, and from the starting structure too where the guess goes far. A few collinear magnetic orders are tried wherever a moment survives, and the relaxation keeps the starting symmetry unless such an order lowers it. All this is at 0 K, for perfectly ordered crystals, without zero-point energy, spin–orbit coupling, a Hubbard U or long-range dispersion forces.", "caveats": ["The ground state's runs didn't search the filling of the open d or f shell, so a state of lower energy, perhaps with a gap, may have been missed."]}, "values": {"volume_Å3_per_atom": 10.96, "density_g_per_cm3": 4.41, "formation_energy_eV_per_atom": -1.642, "band_gap_eV": 0.06, "least_direct_gap_eV": 0.06, "magnetic_order": "antiferromagnetic", "net_spin_moment_μB_per_formula_unit": 0.0, "largest_atomic_spin_moment_μB": 3.35}, "structure": {"cell": {"a": 5.921, "b": 4.951, "c": 10.47}, "sites": [["Fe", "2a", 0, 0.2269, 0], ["Fe", "2b", 0.5, 0.2712, 0.4475], ["Fe", "4c", 0.2198, 0.2406, 0.7186], ["Si", "2a", 0, 0.3296, 0.3217], ["Si", "2b", 0.5, 0.1796, 0.1317], ["O", "2a", 0, 0.0015, 0.3267], ["O", "2a", 0, 0.4376, 0.1709], ["O", "2b", 0.5, 0.0428, 0.2765], ["O", "2b", 0.5, 0.4901, 0.6296], ["O", "4c", 0.22, 0.4793, 0.3882], ["O", "4c", 0.2807, 0.0283, 0.061]], "relaxed_in": "PBE", "starting_structure": "a measured one from the Crystallography Open Database", "before_relaxation": {"space_group": "Pnma", "cell": {"a": 10.471, "b": 6.086, "c": 4.818}, "sites": [["Fe", "4a", 0, 0, 0], ["Fe", "4c", 0.22, 0.25, 0.4853], ["Si", "4c", 0.4025, 0.25, 0.9292], ["O", "4c", 0.0471, 0.25, 0.7076], ["O", "4c", 0.4072, 0.25, 0.2687], ["O", "8d", 0.1637, 0.5383, 0.2884]]}}, "measured": ["Measured at 293 K, in space group Pnma: a = 10.471 Å, b = 6.086 Å and c = 4.818 Å (Smyth, American Mineralogist 60, 1092, 1975; COD 9000469). The relaxed volume is the same. The relaxed crystal is less symmetric than the measured one: its cell's shape differs by strains of up to 2.7%, and its atoms are displaced by up to 0.20 Å."], "notes_on_the_results": {"notes": ["Relaxed Fe₂SiO₄: space group Pmc2_1, 28 atoms in the primitive cell, 10.96 Å³ per atom, 4.41 g/cm³", "The crystal began in space group Pnma with 28 atoms in the primitive cell, and lost some of that symmetry.", "Neighbours: Fe1 has 6 O at 2.03 to 2.28 Å [FeO₆ octahedron, uneven bonds, angles 70 to 110°]. Fe2 has 6 O at 2.05 to 2.30 Å [FeO₆ octahedron, uneven bonds, angles 69 to 108°]. Fe3 has 6 O at 2.10 to 2.27 Å and 1 Fe at 2.60 Å [FeO₆ octahedron, angles 72 to 113°]. Si1 and Si2 have 4 O at 1.63 to 1.67 Å [SiO₄ tetrahedron, angles 102 to 116°]. O1, O2, O3, O4, O5 and O6 have 1 Si at 1.63 to 1.67 Å and 3 Fe at 2.03 to 2.30 Å. The shortest Fe–Si distance is 2.72 Å and Si–Si 3.64 Å.", "Formation energy: −1.642 eV per atom, from ferromagnetic bcc Fe (space group Im-3m), Si (space group Fd-3m) and O₂ molecules.", "Magnetism: antiferromagnetic, with no net moment. Spins are parallel out to 3.32 Å, and opposed in all of the Fe1–Fe3 pairs at 3.51 Å and in all at 3.73 Å. The spins form alternating (010) layers, 2.5 Å apart. The moments within atomic spheres, whose radii are about 0.4 of each atom's shortest bond and so grow with it, are Fe3 ±3.27, Fe1 ±3.35, Fe2 ±3.35, O2 ±0.04, O1 ±0.11, O4 ±0.09 μB.", "This is the lowest state found from 38 collinear starts. On the structure to which parallel spins first relaxed, rougher runs with fewer k-points give the states these energies in meV per Fe, by the share of Fe–Fe pairs that are opposed: this order (none at 3.02 Å, none at 3.30 Å, all at 3.63 Å, all at 5.80 Å and none at 5.82 Å), −31; none at 3.02 Å, half at 3.30 Å, half at 3.63 Å, all at 5.80 Å and half at 5.82 Å, −22; none at 3.02 Å, half at 3.30 Å, half at 3.63 Å, none at 5.80 Å and half at 5.82 Å, −22; none at 3.02 Å, 1/4 at 3.30 Å, 3/4 at 3.63 Å, all at 5.80 Å and 1/4 at 5.82 Å, −19.7; parallel, 0; all at 3.02 Å, half at 3.30 Å, half at 3.63 Å, none at 5.80 Å and half at 5.82 Å, +6.5. With each relaxed and with the full k-points, this state lies 34 meV per Fe below parallel spins. The list leaves out further states, from −17.3 up.", "Parallel spins gain 21 meV per Fe by a distortion that changes the crystal's symmetry, to which an opposed order led, and the comparison allows for that.", "Band gap (PBE): 0.06 eV, direct, at the zone-boundary point k = (0, 0.5, 0). Here k is in the reciprocal axes of the conventional cell."]}, "run_times": {"this_calculation": ["The learned potential PET-OMat, first guess at the structure, which DFT may not use (28 atoms): 15 s on 4 vCPUs (AMD EPYC).", "PBE single point, 9 runs (28 atoms): from 8 s (72 k-points, light settings) to 1.8 min (72 k-points, spin-polarised, light settings) on 4 vCPUs (AMD EPYC), summing to 11 min.", "PBE single point, 41 runs (spin-polarised): from 12 s (28 atoms, 72 k-points, light settings) to 3.0 min (28 atoms, 280 k-points) on 16 vCPUs, summing to 32 min.", "PBE relaxation, 6 runs (28 atoms, spin-polarised): from 82 s (120 k-points, 7 steps) to 5.5 min (120 k-points, 6 steps) on 16 vCPUs, summing to 24 min.", "PBE single point with band energies, 2 runs (28 atoms, 280 k-points, spin-polarised): 1.9 min (bands at 5 k-points) and 6.1 min (bands at 240 k-points) on 16 vCPUs.", "Together these used 18 vCPU-hours."]}}